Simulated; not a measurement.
{"formula": "Ga3AlP4", "space_group": "P-43m", "property": "point defect", "of": {"defect": "Mg on Ga's site"}, "method": {"name": "HSE06 supercell at one k-point, with the atoms relaxed from where r²SCAN left them after a search in PBEsol, and corrected for its size, with r²SCAN's changes of energy in a larger supercell of 96 atoms", "program": "VASP 6.6.1, with our DFT code for the band gap and the permittivities, and pydefect 0.10.1 for the correction", "known_error": "Only two deep acceptors' levels were checked, which were 0.06 and 0.13 eV deeper than measured; those tests had no larger supercell and no relaxation in the hybrid."}, "notes": ["Only the nearest neighbours are listed, so longer bonds may be left out.", "A shallow level's depth isn't the hybrid's own, since the model takes its mass and permittivity from the study in r²SCAN.", "The remaining notes are on the crystal's structure and ground state.", "The gap in r²SCAN is typically 20 to 30% too narrow, by our tests."], "caution": "Some of these results are doubtful; see the notes after them.", "values": {"host_band_gap_eV": 2.29, "stable_charges": [0, -1], "transition_levels": [{"charges": "0/-1", "above_valence_band_eV": 0.08, "below_conduction_band_eV": 2.22, "kind": "shallow acceptor"}]}, "structure": {"cell": {"a": 5.46}, "sites": [["Ga", "3c", 0, 0.5, 0.5], ["Al", "1a", 0, 0, 0], ["P", "4e", 0.25, 0.25, 0.25]], "relaxed_in": "r²SCAN", "starting_structure": "an ordered model of a disordered alloy, made by putting other elements into a structure from the Materials Project or the Crystallography Open Database and relaxing it with the learned potential PET-OMat"}, "ground_state": {"method": "r²SCAN", "program": "our DFT code", "energy_above_hull_meV_per_atom": 3, "magnetic_order": "none"}, "notes_on_the_results": {"notes": ["Charges from +3 to −1 were calculated, in a supercell of 48 atoms whose images lie 9.5 Å apart. There, at one mean-value k-point, away from Γ, VASP relaxed 15 defect structures with PBEsol, and then, with r²SCAN, the best at each charge that the defect held. A relaxation stops, often at its first step in the second functional, once it is predicted to gain under 4 meV more in the first or 8 meV in the second, and that gain is counted. One that runs out of steps may have up to 50 meV left. The size correction (after Kumagai and Oba) uses a static permittivity of 10.9.", "VASP then relaxed the perfect cell and four of the defect's structures in HSE06, on the same lattice. The perfect cell's atoms hardly moved. The valence-band top is the perfect cell's highest level, moved by r²SCAN's step from its k-point to the true top, and the gap of 2.3 eV is HSE06's by our DFT code.", "With r²SCAN, VASP also relaxed the states that are stable or nearly so in a larger supercell, of 96 atoms whose images lie 13.4 Å apart, and corrected them likewise. That changed their energies by +0.02 eV at −1. HSE06 wasn't run in that cell, and its energies at those charges are given the same changes.", "As the Fermi level rises through the gap, the defect's charge goes from 0 to −1. (0/−1) is shallow: no deeper state of its hole was found, and a hydrogen-like model with a calculated band mass of 0.67 free-electron masses binds it by roughly 0.076 eV. No positive state was found to be stable in the gap.", "Counting from the valence-band top, the study from r²SCAN's energies, in the same gap, has (0/−1) shallow, about 0.076 eV from the valence-band top by a hydrogen-like model.", "At a charge of −1, it has 4 P at 2.46 Å, where Ga had 4 P at 2.36 Å.", "In HSE06 some of the charge is in a band at a charge of 0, so that state is left out.", "The defect's own relaxation in HSE06 gained 0.21 eV at +2, 0.02 eV at +1 and 0.00 eV at −1.", "These further numbers aren't settled. A state at a charge of 0 isn't counted, since some of the charge is in a band. If it is counted, then by HSE06's own states, at +2, +1, 0 and −1, (0/−1) lies 0.10 eV inside the valence band. The energy of so spread a hole depends on the cell. At its one k-point, the perfect crystal's highest filled level lies 0.61 eV below the valence-band top, and the hole gains up to 0.13 eV by exchange with itself."]}, "run_times": {"this_property": ["Our DFT code, r²SCAN single point (8 atoms, 54 k-points): 4 s on 4 vCPUs (AMD EPYC).", "Our DFT code, HSE06 single point with band energies (8 atoms, 54 k-points, bands at 2 k-points): 17 s on 16 vCPUs (AMD EPYC).", "Our DFT code, r²SCAN single point with band energies (8 atoms, 108 k-points, bands at 4 k-points): 5 s on 4 vCPUs (AMD EPYC).", "Our DFT code, r²SCAN DFPT Γ-point phonons, permittivity and Born charges with their ground state (8 atoms, 5×5×5 k-mesh, 5×5×5 k-mesh for the density and further k-points of its own for the field's response): 19 s on 16 vCPUs (AMD EPYC).", "pydefect, finite-size charge corrections, 19 runs: 2 to 3 s each on 4 vCPUs, summing to 48 s.", "Its runs, timed or not, include those on the perfect crystal, and the semilocal search for the defect's structures."]}}